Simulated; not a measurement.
{"formula": "VCoRhZn", "space_group": "F-43m", "property": "magnetocrystalline anisotropy and orbital moments", "method": {"name": "r²SCAN with spin–orbit coupling, in the projected form, by second variation, summed by tetrahedra", "program": "dft", "known_error": "On 20 ferromagnetic metals in our tests, given their measured structures and orders, it had the measured easy direction for 16 and the anisotropy constant within a factor of two for 10, but another order can reverse its sign. r²SCAN has no unique form for spins that can tilt. On 60 random magnets with small cells, in the DFT code but with smearing, older PAW data and coarser k-meshes, the spin–orbit part in its multicollinear form, which we trust less, differed from the projected form's by a median of 21%, and had the other sign for 6. In the projected form, second variation came within 10% of self-consistent runs for 56 of the 58 of those that had both."}, "notes": ["The anisotropy is for 0 K, and includes the dipolar energy. We haven't tested the orbital moments against measurements.", "The remaining notes are on the crystal's structure and ground state.", "r²SCAN puts the magnetic metals Cr, Fe and Co too low in energy beside many of their compounds, so one that has been made can seem unstable, most of all where that element is among its competing phases.", "r²SCAN can give a metal moments that are too large, or that the real one lacks, and can choose the wrong order."], "caution": "The crystal's structure or ground state is in some doubt; see the notes after the results.", "values": {"anisotropy_constant_MJ_per_m3": -0.32, "anisotropy_energy_meV_per_magnetic_atom": -0.1, "easy_plane_at_right_angles_to": "c", "direction_is_clear_of_the_k_point_error": true, "orbital_moments_μB": {"spins along c": {"Co": 0.051, "Rh": 0.012}, "spins along a": {"Co": 0.048, "Rh": 0.007}}}, "structure": {"cell": {"a": 5.87}, "sites": [["V", "4a", 0, 0, 0], ["Co", "4c", 0.25, 0.25, 0.25], ["Rh", "4d", 0.75, 0.75, 0.75], ["Zn", "4b", 0.5, 0.5, 0.5]], "relaxed_in": "r²SCAN", "starting_structure": "a calculated one from the Open Quantum Materials Database"}, "ground_state": {"method": "r²SCAN", "program": "dft", "energy_above_hull_meV_per_atom": 26, "magnetic_order": "antiferromagnetic"}, "notes_on_the_results": {"notes": ["In the calculated order, spins are opposed in 2/3 of the Co–Co pairs at 4.15 Å and in none at 5.87 Å. The real crystal's pattern can be another.", "Spin–orbit coupling is added to the collinear state by second variation. In r²SCAN the spin moments within atomic spheres are Co ±1.56, Rh ±0.12 μB.", "The spins lie in the plane at right angles to c. Along c they cost 0.101 meV per magnetic atom more, so K = −0.320 MJ/m³, to within about 0.006 from the k-points and how they are summed. The order has less symmetry than the crystal, and this is for the domain whose spins are reversed by the shortest step along [011] and kept by that along [110].", "In meV per magnetic atom, the energy along a less that along c is made of −0.088 from spin–orbit coupling in second variation with smearing, −0.003 from removing the smearing and −0.010 from the dipolar fields between the atoms (without a sample's shape). Half the change in each element's spin–orbit energy is V −0.017, Co −0.041, Rh −0.040, Zn +0.010. That splits what two elements cause together equally between them, and would add up to the first part if second order were exact.", "Orbital moments are means over a site's atoms, projected on orthogonalised (Löwdin) atomic orbitals, in second variation, and positive where parallel to the atom's spin.", "The dipolar part is summed over the spin density of the run without spin–orbit coupling. It leaves out each atom's field on itself, taking an atom to be all the points that lie nearest to it. With touching spheres as the atoms, it would be −0.009 meV per magnetic atom, in place of −0.010.", "In its projected form, r²SCAN sees the spin density only along the direction that is being tested, so a tilt of the spins away from that direction has no exchange field.", "The finest k-mesh has 4,536 points. The directions' energies are summed on it by tetrahedra, which have no smearing but converge more slowly with the k-mesh. The density, the spin and orbital moments and the elements' shares have a Gaussian smearing of 0.1 eV. The PAW data and the cutoff, of 561 eV, are the defaults of the DFT code.", "The remaining notes are on the crystal's structure and ground state.", "In its magnetic order, a distortion strains the crystal by up to 0.3%, which is averaged out in the structure that is given."]}, "run_times": {"this_property": ["r²SCAN single point (8 atoms, 567 k-points, spin-polarised): 42 s on 4 vCPUs (Intel Xeon).", "NumPy and SciPy, dipolar sum over the spin density: 3 s on 4 vCPUs (Intel Xeon).", "r²SCAN single point with force-theorem magnetic anisotropy, continued from the converged state (8 atoms, 567 k-points, 4,536-point k-mesh for the non-self-consistent bands, spin-polarised): 5.3 min on 4 vCPUs (Intel Xeon).", "Together these used 24 vCPU-minutes."]}}